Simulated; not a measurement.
{"formula": "CaYbFeN2", "space_group": "C2/m", "property": "magnetic ground state among collinear orders", "method": {"name": "r²SCAN", "program": "dft", "known_error": "On compounds of Ce, Yb and the actinides in our tests, it told rightly whether a magnet has a net moment or is an antiferromagnet in 29 of 41, and gave moments to 30 of 43 that have no magnetic order. Its competing phases and elements may have used any of our builds. Put on one zero, their energies agreed within 0.13 meV per atom in nine of ten, but about one magnetic run in fifty ended in another state."}, "notes": ["The moments are spins alone, and a site's is that within a sphere whose radius is about 0.4 of its atom's shortest bond.", "A label such as N1 counts that element's sites, in the structure's order.", "The values with spin–orbit coupling rest on a further run, with no atom moved and the spins started along c. All the others leave it out.", "r²SCAN binds trivalent Yb too weakly, by about 0.6 eV for each Yb atom beyond its usual error, and divalent YbCl₂ by 0.4, in our tests against measurement. It also puts Yb's filled 4f levels too high, which narrows the gap of a compound of divalent Yb or closes it.", "Plain r²SCAN's moments in the antiferromagnetic metals that we tested were about right where the measured ones are large, but 1 to 2 μB too high where those are about 2 μB or less. Plain r²SCAN also gives moments, small or large, to many metals that have no magnetic order.", "r²SCAN puts the magnetic metals Cr, Fe and Co too low in energy beside many of their compounds, so this crystal's energy above the hull may be too high."], "caution": "Some of these results are doubtful; see the notes after them.", "values": {"magnetic_order": "antiferromagnetic", "kind_of_order_is_decided_in_this_method": true, "net_moment_μB_per_formula_unit": 0.0, "site_moments_μB": {"Yb": [0.31, -0.31], "Fe": [2.61, -2.61], "N1": [0.1, -0.1], "N2": [0.03, -0.03]}, "with_spin_orbit": {"sizes_of_spin_moments_μB": {"Yb": 0.24, "Fe": 2.61}}, "without_it_on_the_same_k_points": {"sizes_of_spin_moments_μB": {"Yb": 0.31, "Fe": 2.61}}, "list_of_orders": [{"order": "the ground state's order (spins opposed in all of the Fe–Fe pairs at 2.58 Å, none at 4.16 Å, none at 4.99 Å and none at 6.37 Å)", "energy_meV_per_magnetic_atom": -174}, {"order": "spins opposed in all of the Fe–Fe pairs at 2.58 Å, all at 4.16 Å, none at 4.99 Å and all at 6.37 Å", "energy_meV_per_magnetic_atom": -162}, {"order": "spins opposed in all of the Fe–Fe pairs at 2.58 Å, half at 4.16 Å, half at 4.99 Å and none at 6.37 Å", "energy_meV_per_magnetic_atom": -155}, {"order": "spins opposed in all of the Fe–Fe pairs at 2.58 Å, none at 4.16 Å, all at 4.99 Å and all at 6.37 Å", "energy_meV_per_magnetic_atom": -148}, {"order": "parallel spins", "energy_meV_per_magnetic_atom": 0}]}, "structure": {"cell": {"a": 10.723, "b": 4.927, "c": 6.507, "beta": 119.14}, "sites": [["Ca", "4i", 0.0373, 0, 0.2706], ["Yb", "4i", 0.3233, 0, 0.9031], ["Fe", "4i", 0.3701, 0, 0.3843], ["N", "4i", 0.1912, 0, 0.108], ["N", "4i", 0.4844, 0, 0.7164]], "relaxed_in": "r²SCAN", "starting_structure": "a calculated one from the Open Quantum Materials Database"}, "ground_state": {"method": "r²SCAN", "program": "dft", "energy_above_hull_meV_per_atom": 91}, "notes_on_the_results": {"notes": ["By their coarse meshes of k-points, the list's energies can be several meV off.", "Spins are opposed in all of the Fe–Fe pairs at 2.44 Å. The spins form alternating (101) layers, 2.0 Å apart.", "This is the lowest state found from 24 collinear starts. The list's distances and energies, per Fe, are from rougher runs with fewer k-points, on the structure relaxed from parallel spins. With the two compared states relaxed and with the full k-points, this state lies 220 meV per Fe below parallel spins. The list leaves out further states, from −147 up.", "Without a U, r²SCAN may turn an insulating nitride with moments into a metal: in our tests HSE06 opened a gap of over 0.3 eV in 12 of 40 such metals.", "Spin–orbit coupling takes the ground state's density of states at the Fermi level from 0.68 to 1.14 per eV per atom. So large a change may come from a sharp peak, and is then unreliable."]}}